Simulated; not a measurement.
{"formula": "Ag6SbBr12", "space_group": "R-3", "property": "orbital make-up of the electronic states", "method": {"name": "r²SCAN+rVV10, with Löwdin's projections of the states", "program": "our DFT code", "known_error": "In our tests on 61 crystals, our DFT code and VASP agreed within 0.05 eV on a centre and 1 point on a share nine times in ten, but another choice of orbitals often changes a share by 10 to 60% of itself, and typically moves a centre by 0.1 eV, or by 0.3 for an early metal's d and 0.7 for a metal's p."}, "notes": ["Our DFT code projects the states on free atoms' orbitals, made orthogonal by Löwdin's method, and our own script averages over energy, so counts and shares are approximate.", "A shell's centre is the mean energy of the middle 80% of its filled states, over all its element's atoms, and its marks are the means around their 10% and 90% points. Its count includes its share of the bonds, so a formally empty shell has one too.", "Energies are from the Fermi level, and states are counted down to −12 eV, or −17 for Sb 5s, Sb 5p and Br 4p. A shell may have gaps between its marks, so its centre is a mean and needn't be a level. Weight in a distant band can pull a mark far out, and the centre too.", "Densities of states are of both spins, and are converged to about 5%, except beside narrow peaks and in dips. Those at the Fermi level are averaged over about 0.1 eV, so beside a steep edge they take in its tail.", "The rest of the states lies in shells that aren't named, such as most elements' outer s, or in no orbital, as between the atoms. Most metals' empty p shells aren't projected on, so their neighbours' counts and shares take in part of that weight.", "These states are calculated without spin–orbit coupling, which would split Br 4p and Sb 5p."], "caution": "The crystal's structure or ground state is in some doubt; see the notes after the results.", "values": {"filled_shells": {"Ag 4d": {"electrons_per_atom": 9.8, "centre_eV": -3.04, "lower_mark_eV": -4.3, "upper_mark_eV": -1.4}, "Sb 5s": {"electrons_per_atom": 1.9, "centre_eV": -8.26, "lower_mark_eV": -12.8, "upper_mark_eV": -0.7}, "Sb 5p": {"electrons_per_atom": 2.2, "centre_eV": null, "lower_mark_eV": null, "upper_mark_eV": -2.2}, "Br 4p": {"electrons_per_atom": 5.4, "centre_eV": -2.53, "lower_mark_eV": -4.6, "upper_mark_eV": -0.7}}, "states_at_the_fermi_level_per_eV_per_atom": 0.36, "mean_states_per_eV_per_atom_in_ranges_from_the_fermi_level": {"−1.5 to 0 eV": 0.93, "−0.3 to 0 eV": 0.57, "0 to 0.3 eV": 0.48, "0 to 1.5 eV": 0.1}, "shares_at_the_fermi_level_percent": {"Br 4p": 66, "Ag 4d": 29, "Sb 5s": 3, "the rest": 2}, "states_at_the_fermi_level_per_eV_per_atom_of_its_element": {"Ag 4d": 0.33, "Sb 5s": 0.17, "Sb 5p": 0.017, "Br 4p": 0.37}}, "structure": {"cell": {"a": 11.816, "c": 13.076}, "sites": [["Ag", "18f", 0.0222, 0.2615, 0.6568], ["Sb", "3a", 0, 0, 0], ["Br", "18f", 0.0079, 0.1895, 0.3776], ["Br", "18f", 0.0007, 0.186, 0.874]], "relaxed_in": "r²SCAN+rVV10", "starting_structure": "a calculated one from the Alexandria database"}, "ground_state": {"method": "r²SCAN+rVV10", "program": "our DFT code", "energy_above_hull_meV_per_atom": 40, "magnetic_order": "none"}, "notes_on_the_results": {"notes": ["Part of Sb 5p lies far down, among the s bands, which pull its lower mark down to −14.5 eV, and can pull its centre too, which comes out at −5.33 eV, so neither is given as a value.", "Within 1.5 eV of the Fermi level the density of states, per eV and atom and averaged over about 0.1 eV, is highest (2.12) at −1.15 eV. Within 1.5 eV of the Fermi level it is lowest (0.000) at the upper end of that range.", "The remaining notes are on the crystal's structure and ground state.", "The crystal's relaxation moved far from the starting structure.", "The crystal's strongest bonds, judged by their lengths, formed layers before its relaxation, and now form a three-dimensional network.", "By the formula's charges, there are holes on its Ag or its anions, which r²SCAN+rVV10 may spread too far. So the real crystal may have moments or a gap, as most other salts with such holes do in our calculations."]}, "run_times": {"this_property": ["Our DFT code, r²SCAN+rVV10 single point with density of states (19 atoms, 5×5×5 k-mesh, 8×8×8 k-mesh for the density of states): 82 s on 16 vCPUs (Intel Xeon)."]}}